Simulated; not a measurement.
{"formula": "FrTlCl3", "space_group": "Fm-3m", "property": "spin–orbit splittings at the band edges", "method": {"name": "r²SCAN with spin–orbit coupling", "program": "dft", "known_error": "In our tests on 11 semiconductors with no atom heavier than tellurium, r²SCAN's split-off energies were typically 5% under the measured ones (in Carrier and Wei, arXiv:cond-mat/0403409), while its gaps are usually too narrow, and its spin splittings have had only one test against measurement (Sakano et al., arXiv:1205.3005)."}, "notes": ["The bands, and so the gap, were made self-consistent with spin–orbit coupling, with no atom moved.", "The crystal has an inversion, which with time reversal keeps every level twofold, so no band's spins are split.", "The remaining notes are on the crystal's structure and ground state.", "Nearly all the compounds of Fr from which the hull is built are copies of like elements' compounds, so a missing competing phase is likelier than usual.", "The gap of a halide in r²SCAN+rVV10 is typically 25 to 35% too narrow, by our tests."], "structure": {"cell": {"a": 11.085}, "sites": [["Fr", "8c", 0.25, 0.25, 0.25], ["Tl", "4a", 0, 0, 0], ["Tl", "4b", 0.5, 0.5, 0.5], ["Cl", "24e", 0.2344, 0, 0]], "relaxed_in": "r²SCAN+rVV10", "starting_structure": "a guess, made by putting other elements into another crystal's structure, with its cell estimated from like compounds, by learned potentials and a fit to DFT's volumes"}, "values": {"r²SCAN_gap_without_the_coupling_eV": 1.13, "r²SCAN_gap_with_the_coupling_eV": 1.1, "valence_top_at": "X", "conduction_bottom_at": "L", "valence_spin_splitting_meV": 0, "valence_spin_splitting_coefficient_α_eV_Å": 0, "conduction_spin_splitting_meV": 0, "conduction_spin_splitting_coefficient_α_eV_Å": 0}, "ground_state": {"method": "r²SCAN+rVV10", "program": "dft", "energy_above_hull_meV_per_atom": 5, "magnetic_order": "none"}, "notes_on_the_results": {"notes": ["Without the coupling, neither edge is a threefold level that lies clear of the other bands, so no split-off energy is given."]}, "run_times": {"this_property": ["r²SCAN single point, 2 runs (10 atoms): 7 s (5×5×5 k-mesh) and 8 s (3×3×3 k-mesh) on 4 vCPUs (Intel Xeon).", "r²SCAN single point with band energies, 3 runs (10 atoms, 3×3×3 k-mesh): from 8 s (bands at 22 k-points) to 16 s (bands at 15 k-points) on 4 vCPUs (Intel Xeon), summing to 34 s.", "r²SCAN+SOC single point with band energies (10 atoms, 3×3×3 k-mesh, with a search for the band edges over many further k-points): 57 s on 16 vCPUs (AMD EPYC).", "Together these used 18 vCPU-minutes."]}}